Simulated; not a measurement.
{"formula": "Rb2KSbS4", "space_group": "I-42m", "property": "orbital make-up of the electronic states", "method": {"name": "r²SCAN+rVV10, with Löwdin's projections of the states", "program": "our DFT code", "known_error": "In our tests on 61 crystals, our DFT code and VASP agreed within 0.05 eV on a centre and 1 point on a share nine times in ten, but another choice of orbitals often changes a share by 10 to 60% of itself, and typically moves a centre by 0.1 eV, or by 0.3 for an early metal's d and 0.7 for a metal's p."}, "notes": ["Our DFT code projects the states on free atoms' orbitals, made orthogonal by Löwdin's method, and our own script averages over energy, so counts and shares are approximate.", "A shell's centre is the mean energy of the middle 80% of its filled states, over all its element's atoms, and its marks are the means around their 10% and 90% points. Its count includes its share of the bonds, so a formally empty shell has one too.", "Energies are from the valence-band top, and states are counted down to −17 eV. A shell may have gaps between its marks, so its centre is a mean and needn't be a level. Weight in a distant band can pull a mark far out, and the centre too.", "The shares of the highest filled and the lowest empty state are means over any states that are degenerate with them. Those within 0.3 eV can differ, since a flatter band nearby can outweigh that state.", "The rest of the states lies in shells that aren't named, such as most elements' outer s, or in no orbital, as between the atoms. At the lowest empty state it is so large that the named shells are a poor description. Most metals' empty p shells aren't projected on, so their neighbours' counts and shares take in part of that weight.", "These states are calculated without spin–orbit coupling, which would split Rb 4p and Sb 5p.", "The remaining notes are on the crystal's structure and ground state.", "The gap in r²SCAN+rVV10 is typically 20 to 30% too narrow, by our tests."], "values": {"filled_shells": {"Rb 4p": {"electrons_per_atom": 6.0, "centre_eV": -9.76, "lower_mark_eV": -10.1, "upper_mark_eV": -9.6}, "K 3p": {"electrons_per_atom": 6.0, "centre_eV": -12.61, "lower_mark_eV": -12.7, "upper_mark_eV": -12.2}, "Sb 5s": {"electrons_per_atom": 1.3, "centre_eV": -9.9, "lower_mark_eV": -13.3, "upper_mark_eV": -6.9}, "Sb 5p": {"electrons_per_atom": 2.5, "centre_eV": null, "lower_mark_eV": null, "upper_mark_eV": -2.9}, "S 3p": {"electrons_per_atom": 4.9, "centre_eV": -1.08, "lower_mark_eV": -3.7, "upper_mark_eV": -0.3}}, "shares_within_0.3_eV_of_the_valence_band_top_percent": {"S 3p": 97, "the rest": 3}, "shares_within_0.3_eV_of_the_conduction_band_bottom_percent": {"S 3p": 59, "Sb 5s": 26, "the rest": 14}, "shares_of_the_highest_filled_state_percent": {"S 3p": 98, "the rest": 2}, "shares_of_the_lowest_empty_state_percent": {"S 3p": 43, "Sb 5s": 16, "the rest": 41}}, "structure": {"cell": {"a": 7.947, "c": 7.68}, "sites": [["Rb", "4c", 0, 0.5, 0], ["K", "2a", 0, 0, 0], ["Sb", "2b", 0, 0, 0.5], ["S", "8i", 0.1703, 0.1703, 0.3203]], "relaxed_in": "r²SCAN+rVV10", "starting_structure": "a calculated one from the Alexandria database"}, "ground_state": {"method": "r²SCAN+rVV10", "program": "our DFT code", "energy_above_hull_meV_per_atom": 17, "magnetic_order": "none"}, "notes_on_the_results": {"notes": ["Part of Sb 5p lies far down, among the s bands, which pull its lower mark down to −11.4 eV, and can pull its centre too, which comes out at −5.20 eV, so neither is given as a value.", "The highest energy at which Rb 4p holds most of the states is −9.51 eV, and the next band begins 2.50 eV above that. The highest energy at which K 3p holds most of the states is −12.31 eV, and the next band begins 0.75 eV above that."]}, "run_times": {"this_property": ["Our DFT code, r²SCAN+rVV10 single point with density of states (8 atoms, 5×5×5 k-mesh, 10×10×10 k-mesh for the density of states): 26 s on 16 vCPUs (Intel Xeon)."]}}